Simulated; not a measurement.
{"formula": "Sr2ZnSi3", "space_group": "Fmmm", "property": "optical response and colour of a metal", "method": {"name": "r²SCAN", "program": "dft", "known_error": "In our tests on 21 metals, its reflectance near 633 nm missed the measured one by 4 percentage points in the median, but by 19 to 28 in copper, TiN and AuAl₂, and in an earlier test by 38 in VN."}, "notes": ["The spectrum is that of independent particles, without local fields or spin–orbit coupling. The free electrons' damping isn't calculated, but taken as 0.1 eV. The transitions between bands are smeared by 0.1 eV, and their lifetimes, which would smooth peaks and dips, are left out.", "A reflectance is a flat surface's at normal incidence, and the colour is that of its mirror reflection in daylight. They and ε are means over polarisations. The film is free-standing and has that mean ε, and the sunlight is AM1.5G. The sphere is far smaller than the wavelength, and a value for a range is a mean over photon energy. The dip is the lowest clear local minimum from 390 to 750 nm, and its place is only rough.", "The lowest plasmon is taken as the first energy at which ε₁ rises through zero with an ε₂ under 2, or under 5 if that zero is sharp. The strongest peak of energy loss can lie far higher. Over 8 eV ε₁ often grazes zero, so the plasmon can be many eV wide, and another zero could have counted. Its energy hasn't been tested against measurement."], "structure": {"cell": {"a": 8.248, "b": 9.421, "c": 14.28}, "sites": [["Sr", "8f", 0.25, 0.25, 0.25], ["Sr", "8h", 0, 0.2446, 0], ["Zn", "8i", 0, 0, 0.3337], ["Si", "8i", 0, 0, 0.1659], ["Si", "16n", 0.2496, 0, 0.4169]], "relaxed_in": "r²SCAN", "starting_structure": "a calculated one, made by putting other elements into a structure from the Materials Project or the Crystallography Open Database and relaxing it with the learned potential PET-OMat"}, "values": {"unscreened_plasma_energy_of_free_electrons_eV": 3.24, "least_unscreened_plasma_energy_over_polarisations_eV": 2.15, "polarisation_of_plasmon_and_onset": "along a", "lowest_plasmon_eV": 12.93, "interband_onset_eV": null, "reflectance_percent": {"450 nm": 45, "550 nm": 31, "633 nm": 27, "650 nm": 27}, "permittivity_at_633_nm": {"ε1": 5.9, "ε2": 4.9}, "dip_in_reflectance": {"wavelength_nm": 620, "reflectance_percent": 27}, "interband_ε2": {"0.5 eV": 15, "0.75 eV": 17, "1 eV": 15, "1.25 eV": 13, "1.5 eV": 7.9, "2 eV": 4.5, "3 eV": 14, "5 eV": 8.4}, "colour_CIELAB": {"L*": 63, "a*": -1, "b*": -15, "C*": 15}, "sunlight_absorbed_by_an_opaque_piece_percent": 59, "daylight_through_a_10_nm_film_percent": 48, "width_of_hyperbolic_range_eV": 0.0, "absorption_of_a_small_sphere_in_water_um2_per_um3": {"400 to 700 nm": 11, "700 to 1350 nm": 11}, "mean_interband_ε2_from_800_to_2500_nm": 14}, "ground_state": {"method": "r²SCAN", "program": "dft", "energy_above_hull_meV_per_atom": 0, "magnetic_order": "none"}, "notes_on_the_results": {"notes": ["The free electrons' plasma energy is 3.24 eV (3.8 along a, 2.1 along b and 3.5 along c). The plasmon is given for light polarised along a, where the crystal conducts best. That polarisation's ε₁ first rises through zero at 1.44 eV, but with an ε₂ of 9.2 that is too damped to count as a plasmon. The lowest zero that is sharp, or has little loss, is the plasmon at 12.93 eV.", "Up to 8 eV, the mean ε₂ of the transitions between bands has a local peak of 18 at 2.8 eV. For light polarised along a, the ε₂ of the transitions between bands is already over 1 at 0.3 eV, the lowest energy that is looked at, so no onset is given. A clear window, in which it stays under 1 just above the plasmon, is looked for only where the plasmon lies under 5 eV.", "At 633 nm, depending on the polarisation, it reflects 27% along a, 26% along b and 28% along c, a contrast of 2 points.", "Between 0.5 and 5 eV, a small sphere of it in water absorbs with its most prominent peak at 1.48 eV, where its cross-section for each volume is 15 μm² per μm³ and ε is −1.0 + 8.7i for the polarisation that absorbs most. By 5 eV that cross-section has risen further, to 54. The sphere's plasmon needs ε₁ near −3.5 and a small ε₂.", "From 3.54 eV to 6.23 eV, ε₁ is negative for one polarisation and positive for another, and that is the widest of several such stretches. But to count as hyperbolic it has to be larger in size than ε₂ in both, and no such range is 0.05 eV wide. Within that stretch it comes nearest at 4.56 eV, where ε is −4.3 + 11i along a, 4.6 + 8.6i along b and −5.7 + 11i along c."]}, "run_times": {"this_property": ["r²SCAN single point with independent-particle optics (12 atoms, 243 k-points, 144 bands, k·p interpolation between the k-points): 2.5 min on 4 vCPUs (AMD EPYC)."]}}